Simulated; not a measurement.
{"formula": "PbThV2O8", "space_group": "I-4m2", "property": "relaxed structure and formation energy", "method": {"name": "r²SCAN", "program": "our DFT code", "known_error": "On oxides and halides in our tests, it missed measured formation enthalpies by 0.07 eV per atom and volumes by 1% on average. Its competing phases and elements may have used any of our builds. Put on one zero, their energies agreed within 0.13 meV per atom in nine of ten, but about one magnetic run in fifty ended in another state."}, "notes": ["A learned potential took the relaxation's first steps, and DFT finished it. No distortion of lower symmetry was looked for, except any that an order of spins or orbitals brings, so the crystal may be unstable against one.", "The values with spin–orbit coupling rest on a further run, with no atom moved. All the others leave it out. In our tests on ThN and ThTe, the coupling raised the formation energy by 0.01 eV per atom in our DFT code, but by 0.06 and 0.03 in VASP.", "The hull is built from a list of measured and predicted phases of these elements, in the same method. Most of those were relaxed by a learned potential and then loosely by DFT, which in a few left the potential's cell as it was.", "In our tests the cohesive energies of 22 transition metals missed by 0.4 eV per atom on average, and a compound carries its elements' errors in proportion.", "In our tests the cohesive energies of Th to Cm missed by up to 1 eV per atom.", "Without spin–orbit coupling, which lowers free atoms of Tl, Pb, Bi and Po, the cohesive energy is too high.", "A label such as V1 counts that element's sites, in the structure's order.", "The formation energy is relative to fcc Pb, fcc Th, bcc V and O₂ molecules.", "The relaxed crystal is itself among the listed phases, one from the Materials Project.", "Thorium has no stable isotope, so this crystal is radioactive.", "In our tests on thirteen oxides of pentavalent V, the gap in r²SCAN was from 13% narrower than the measured one to 30% wider, and more often wider."], "structure": {"cell": {"a": 7.441, "c": 6.519}, "sites": [["Pb", "2a", 0, 0, 0], ["Th", "2c", 0, 0.5, 0.25], ["V", "2b", 0, 0, 0.5], ["V", "2d", 0, 0.5, 0.75], ["O", "8i", 0.1851, 0, 0.6575], ["O", "8i", 0.329, 0, 0.0745]], "relaxed_in": "r²SCAN", "before_relaxation": {"source": "a calculated one from the Materials Project", "space_group": "I-4m2", "cell": {"a": 7.53, "c": 6.59}, "sites": [["Pb", "2a", 0, 0, 0], ["Th", "2c", 0, 0.5, 0.25], ["V", "2b", 0, 0, 0.5], ["V", "2d", 0, 0.5, 0.75], ["O", "8i", 0.1868, 0, 0.6587], ["O", "8i", 0.3288, 0, 0.0714]]}}, "values": {"formation_energy_eV_per_atom": -2.82, "energy_above_hull_meV_per_atom": 0, "cohesive_energy_eV_per_atom": 6.22, "band_gap_eV": 2.52, "gap_is_direct": false, "least_direct_gap_eV": 3.0, "density_g_per_cm3": 6.16, "volume_Å3_per_atom": 15.04, "magnetic_order": "none", "formation_energy_with_spin_orbit_eV_per_atom": -2.79, "band_gap_with_spin_orbit_eV": 2.49, "least_direct_gap_with_spin_orbit_eV": 2.94, "dimensions_of_bonding": 3, "is_polar": false, "nearest_neighbours_Å": {"V–O": 1.71, "Th–O": 2.42, "Pb–O": 2.5}, "neighbours": {"Pb": "8 O (4 at 2.50 and 4 at 2.62 Å)", "Th": "8 O (4 at 2.42 and 4 at 2.47 Å) [distorted ThO₈ triangular dodecahedron]", "V1": "4 O at 1.72 Å [VO₄ tetrahedron]", "V2": "4 O at 1.71 Å [VO₄ tetrahedron, angles 96 to 117°]", "O1": "1 V at 1.72 Å, 1 Th at 2.42 Å and 1 Pb at 2.62 Å", "O2": "1 V at 1.71 Å, 1 Th at 2.47 Å and 1 Pb at 2.50 Å"}, "shortest_distances_of_other_pairs_Å": {"Pb–V": 3.26, "Th–V": 3.26}, "lowest_mixture_of_other_formulas": [{"formula": "Pb2V2O7", "space_group": "P2_1/c", "share_of_atoms": 0.458, "formation_energy_eV_per_atom": -2.194, "structure_is_from": "the Materials Project"}, {"formula": "ThV2O7", "space_group": "Pnma", "share_of_atoms": 0.417, "formation_energy_eV_per_atom": -3.035, "structure_is_from": "the Materials Project"}, {"formula": "ThO2", "space_group": "Fm-3m", "share_of_atoms": 0.125, "formation_energy_eV_per_atom": -4.194, "structure_is_from": "the Materials Project"}], "energy_above_that_mixture_meV_per_atom": -26}, "notes_on_the_results": {"notes": ["Through its 8 O, Pb shares edges with 4 Th and 2 V, and corners with 4 V. Through its 8 O, Th shares edges with 4 Pb and 2 V, and corners with 4 V. Through its 4 O, V1 shares edges with 2 Pb, and corners with 4 Th. Through its 4 O, V2 shares edges with 2 Th, and corners with 4 Pb.", "Another structure of this formula, one from the Materials Project in space group I-4, lies 8 meV per atom above the crystal.", "No moments survive from a start with parallel spins.", "The band gap is indirect, from the zone-boundary point k = (0.5, 0.5, 0.5) to Γ. The least direct gap lies at the zone-boundary point k = (0.5, 0.5, 0.5). Here k is in the reciprocal axes of the conventional cell."]}, "run_times": {"relaxation_and_ground_state": ["Our DFT code, r²SCAN single point, 3 runs (12 atoms): from 6 s (32 k-points) to 17 s (6×6×6 k-mesh) on 4 vCPUs, summing to 31 s.", "Our DFT code, r²SCAN relaxation (12 atoms, 45 k-points, 7 steps): 8 s on 4 vCPUs (AMD EPYC).", "Our DFT code, r²SCAN single point with band energies, 3 runs (12 atoms, 45 k-points): from 7 s to 14 s (both of those: bands at 17 k-points) on 4 vCPUs, summing to 33 s.", "Our DFT code, r²SCAN+SOC single point with band energies (12 atoms, 32 k-points, bands at 10 k-points): 15 s on 4 vCPUs (AMD EPYC).", "Together these used 5.8 vCPU-minutes."]}}